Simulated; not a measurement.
{"material": "amorphous In₈₀Al₁₁Sn₉ oxide", "nominal_atomic_percent": {"Al": 4.32, "In": 31.43, "O": 60.71, "Sn": 3.54}, "how_its_cells_were_made": "The learned potential PET-MAD-S 1.6 cooled 6 melts of about 100 atoms (starting temperature 3300 to 3600 K) at 72 to 78 K/ps, with its pressure corrected to DFT's, to 45% of their starting temperature, and then to 300 K in a few ps. VASP, in r²SCAN+rVV10 without spin, then relaxed each glass's atoms and volume at 0 K. Springs kept the hot anions from pairing. So fast a quench leaves more disorder than a real glass has, and the composition may really crystallise or unmix.", "cell": "Number 6 of 6. One cell's values scatter about the glass's.", "atoms_in_the_cell": {"Al": 4, "In": 32, "O": 60, "Sn": 3}, "structure": {"method": "A learned potential's quench, last relaxed in r²SCAN+rVV10 by our DFT code.", "cubic_cell_side_angstrom": 10.922, "positions_angstrom": {"Al": [[4.3, 10.37, 5.54], [5.27, 4.41, 10.17], [5.19, 9.26, 0.4], [1.77, 3.92, 6.54]], "In": [[0.06, 2.88, 4.15], [7.86, 3.01, 4.67], [9.96, 6.01, 5.71], [7.74, 2.64, 1.19], [9.95, 0.64, 2.24], [6.06, 2.32, 7.09], [4.94, 5.39, 4.98], [9.56, 3.04, 8.12], [9.45, 5.72, 2.56], [0.64, 8.5, 1.0], [3.57, 6.23, 7.59], [6.71, 8.09, 5.84], [7.3, 5.66, 7.92], [9.86, 9.0, 3.99], [3.27, 8.51, 3.26], [0.18, 3.54, 0.79], [2.51, 9.37, 9.32], [1.71, 5.79, 3.65], [1.36, 8.61, 6.35], [2.49, 3.61, 9.42], [2.38, 0.61, 1.45], [5.62, 0.42, 2.65], [6.1, 10.06, 8.24], [0.46, 6.12, 9.29], [3.28, 6.59, 0.27], [9.08, 0.35, 6.15], [4.41, 3.32, 1.84], [8.31, 9.76, 0.18], [9.33, 8.43, 7.93], [3.79, 2.67, 4.72], [10.81, 0.4, 9.5], [2.31, 0.82, 7.02]], "O": [[4.37, 1.17, 6.12], [4.59, 0.03, 0.72], [2.81, 8.08, 7.68], [6.77, 9.73, 1.73], [5.77, 3.5, 5.21], [5.55, 7.15, 4.2], [7.67, 6.63, 1.61], [5.17, 9.31, 6.58], [2.52, 7.34, 4.85], [9.95, 0.14, 4.21], [4.8, 9.94, 3.91], [8.61, 4.98, 4.34], [4.03, 8.42, 10.33], [9.78, 2.62, 5.88], [9.83, 9.43, 1.82], [1.53, 4.85, 10.79], [0.69, 4.79, 5.38], [5.86, 2.79, 0.18], [10.57, 7.04, 3.88], [0.33, 4.49, 2.7], [6.36, 2.35, 2.76], [2.15, 7.06, 2.0], [6.88, 5.0, 9.87], [8.98, 4.27, 0.87], [1.1, 10.34, 8.01], [4.01, 5.53, 9.47], [10.19, 6.66, 0.62], [7.24, 1.23, 5.63], [0.74, 1.84, 2.07], [8.71, 0.89, 0.57], [3.75, 1.59, 2.88], [1.82, 9.75, 2.44], [1.69, 2.58, 7.8], [8.3, 6.88, 6.55], [1.72, 5.08, 7.97], [1.34, 10.49, 10.84], [9.81, 9.45, 9.75], [3.14, 2.28, 0.14], [4.61, 3.15, 8.87], [4.82, 8.08, 1.75], [2.55, 10.21, 5.58], [3.57, 4.48, 3.49], [3.79, 0.13, 8.76], [6.49, 9.45, 10.14], [10.84, 2.48, 9.93], [10.29, 9.27, 6.06], [6.36, 1.1, 8.79], [9.12, 2.5, 2.99], [7.82, 8.55, 4.1], [1.5, 7.65, 10.21], [7.65, 3.69, 7.35], [9.59, 5.01, 9.01], [8.06, 7.29, 9.25], [7.79, 9.59, 7.09], [9.39, 0.99, 8.1], [3.45, 4.5, 6.21], [10.92, 7.11, 7.4], [1.81, 2.44, 5.29], [5.59, 6.34, 6.84], [4.69, 5.05, 0.85]], "Sn": [[8.49, 5.95, 10.66], [6.59, 7.9, 2.68], [4.75, 1.41, 10.0]]}}, "density": {"method": "The volume that VASP's r²SCAN+rVV10 gave after the learned potential's quench.", "known_error": "It was 4% from the measured density (root mean square) in 45 oxide glasses and dense films.", "g_per_cm3": 6.5}, "thermal_conductivity": {"method": "Calculated by the harmonic theory of Allen and Feldman, in r²SCAN+rVV10 without spin, by our plane-wave PAW DFT code. That relaxed the cell's atoms again at its volume, to 0.003 eV/Å, and found its force constants by perturbation theory, at 500 eV and Γ. They were interpolated to 4×4×4 wavevectors, with the long-ranged forces of the Born charges. A mode's diffusivity sums its couplings to the others by the heat flux, and we gave that sum's delta function a Gaussian's standard deviation of 1.1 meV, which is four spacings of the lower half of the modes. The modes have Bose–Einstein statistics, and the structure is frozen at every temperature. Anharmonicity, the long free paths of sound waves, any electrons' heat and a film's interfaces are left out.", "known_error": "It usually reads low, and it failed its check on films. For about 55 bulk oxide glasses at room temperature, it gave a median 0.8 of the measured value, and 0.65 to 1.1 for eight in ten. About a quarter of those were measured as diffusivities, which we multiplied by our own heat capacities. For 19 oxide and nitride films the median was 0.8 too, but that range was 0.5 to 1.6, and it predicted the changes between one laboratory's films no better than assuming none. In–Zn and In–Ga–Zn oxides read 0.45 to 0.75, and no oxide of Hf or Zr could be checked. Other temperatures are nearly unchecked, and the cold values can be much lower still, as Si₃N₄'s was at 100 K.", "at_300_k_w_per_m_k": 0.748, "along_x_y_and_z_at_300_k_w_per_m_k": [0.712, 0.77, 0.762], "by_temperature_w_per_m_k": {"100 K": 0.41, "150 K": 0.544, "200 K": 0.639, "250 K": 0.703, "300 K": 0.748, "400 K": 0.801, "500 K": 0.83, "600 K": 0.847}}, "dielectric_response": {"method": "Perturbation theory in r²SCAN+rVV10 by our DFT code, on a shifted 2×2×2 mesh, with the ions' part from the harmonic modes at Γ. One soft mode can dominate that part in a cell.", "known_error": "These weren't themselves checked against measurements. In 356 oxide cells both constants were a median 2% above those of a method in VASP, whose static constant erred by about 25% against measured oxides. That one was 1.6 to 1.8 times too high for five of nine films with much La or Zr, and only 0.4 to 0.6 of the four highest measured constants, those of Nb₂O₅, SrTa₂O₆, LaLuO₃ and a bismuth borate.", "electronic_dielectric_constant": 4.3, "static_dielectric_constant": 15.4, "mean_born_charges_e": {"Al": 2.79, "In": 3.25, "O": -2.11, "Sn": 3.92}}, "run_times": ["r²SCAN+rVV10 relaxation, perturbation theory with a field and Allen–Feldman sums in our DFT code (99 atoms): 578 s on 16 vCPUs (AMD EPYC)."]}